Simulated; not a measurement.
{"about": "The threshold displacement energy is the least kinetic energy that one atom of a crystal has to be given for a defect to be left behind. It decides which ions and electrons damage the crystal in plasma etching, ion implantation and electron microscopy, and it depends strongly on the direction of the kick.", "case": "O, bonded to 4 Al, in Al2O3 (corundum structure), kicked in one direction (about 3° off the line of one of its bonds, towards that neighbour, 3° from pointing at a bonded neighbour)", "series": ["Displacing O, bonded to 4 Al, in Al2O3 (corundum structure), as the kick's direction (indexed in hexagonal axes) changes", "Displacing an atom X, bonded to 4 A, in crystals A2X3 of the corundum structure, with the kick's direction fixed (about 3° off the line of one of its bonds, towards that neighbour, 3° from pointing at a bonded neighbour), as the crystal changes"], "method": "Born–Oppenheimer molecular dynamics in r²SCAN, in VASP (plane waves to 400 eV, the PAW files Al_GW, O_GW_new, the Γ point alone, no spin, and Gaussian smearing of 0.1 eV), in a cell of 190 atoms at the lattice constants of r²SCAN. One atom of the relaxed crystal is given the kick, and our own velocity Verlet integrator moves the atoms on VASP's forces. Friction on the half of the atoms that lie farthest from the kick stands in for the rest of the crystal. A trajectory ends once every atom is back on a site of its own element, though not necessarily its first one, or once the damage has stopped changing. What is left is then relaxed, and counts as damage if an atom is still out of place and the cell lies over 0.5 eV above the perfect one. The kick is raised in strides of 20%, or more while no atom gets far, and the first stride that leaves damage is halved. Where an atom first went over 1.8 bonds and came back, at under two thirds of the threshold, the kicks 9.5% on either side are tried too.", "limits": "The nuclei are classical and start at rest, with no thermal or zero-point motion, which would blur the threshold. The electrons stay in their lowest state without spin, so excited states and doping play no part. The cell as a whole is neutral, though a vacancy and an interstitial in it can take opposite charges. Damage counts as lasting if it's still there at the end, however small the barrier to its healing, so much of it may not survive at room temperature. A stronger kick doesn't always leave more damage, and a narrow window of damage can be missed between the kicks that were tried, or below them.", "tests_of_the_method": "The cell's size, the friction and the rules for ending a trajectory were tested without DFT, on 180 thresholds in eight classical models of Si, diamond, SiC, GaN, CdTe, quartz and MgO, against longer runs in cells of about 4,000 atoms with no friction, and with the damage relaxed in both. Of the thresholds for any damage, 60% were the same and 86% within 20%, but 8% differed by over a factor of 1.5, and those for a vacancy and an interstitial did about as well. In the same models a search in steps of 9.5% found a lower window of damage in a tenth of the cases, a median 30% lower. The PAW files' errors at short range are from two free atoms' energy in r²SCAN, in VASP at 400 eV, less that with all electrons, in PySCF. Of 24 relaxed vacancy–interstitial pairs that were drawn at random (in Al2O3, AlN, GaAs, Ge, MgO, Si3N4, SiC, SiGe, SiO2), and run for 0.5 ps at about 250 K, 24 lasted. ", "lab_check": "In oxides this method missed its check against measurements. It sets r²SCAN's least threshold for a vacancy and an interstitial, over 10 to 16 directions, against one study's least threshold for each atom, as measured by irradiation with electrons: Al in Al2O3, 16.4 against 18 eV (−9%, Radiation Effects 74, 181 (1983)); O in Al2O3, 21.6 against 76 eV (−72%, Radiation Effects 74, 181 (1983)); O in MgO, 19.7 against 49 eV (−60%, J. Chem. Phys. 90, 807 (1989)). Other measurements for O in Al2O3 run from 40 to 90 eV. The median error is 60%, against a pass mark of 25%. Of the 3 pairs whose measured values differ by a factor of 1.5 or more, 3 are in the right order, against a mark of 80%, and the error in their log ratios is 81% of those ratios' size, against a mark of 50%. That is 3 of the 6 atoms that were planned, and the rest were left out for their cost and their little use in chips. Our damage may be among any element and has to last only a picosecond or less, whereas a measurement is put down to one element, and sees only defects that last far longer. The cause of the miss isn't known. These lowest pairs were each run for 0.5 ps at about 280 K and at 890 K. That of O in Al2O3 healed in one of its two runs, but the next lowest, at 23.7 eV, lasted, as did the other two.", "crystal_in_r²SCAN": {"name": "Al2O3 (corundum structure)", "axes_in_which_directions_are_indexed_Å": {"a": [4.753, 0.0, 0.0], "b": [-2.376, 4.116, 0.0], "c": [0.0, 0.0, 12.973]}, "volume_per_atom_Å³": 8.46, "masses_Da": {"Al": 26.98, "O": 16.0}, "shortest_distance_between_the_supercell's_images_Å": 12.7, "the_struck_atom's_bonds_Å": {"Al": [1.85, 1.85, 1.97, 1.97]}, "the_struck_atom's_Bader_charge": -1.68, "mean_Bader_charges": {"Al": 2.52, "O": -1.68}}, "direction": {"name": "about 3° off the line of one of its bonds, towards that neighbour, 3° from pointing at a bonded neighbour", "unit_vector": [0.47, 0.729, -0.497], "atoms_near_its_line": [{"element": "Al", "ahead_Å": 1.85, "aside_Å": 0.09}, {"element": "O", "ahead_Å": 3.77, "aside_Å": 0.34}, {"element": "Al", "ahead_Å": 4.09, "aside_Å": 1.67}]}, "threshold_displacement_energy_in_r²SCAN": {"for_any_lasting_damage": {"eV": 41.0, "between_eV": [39.1, 42.8]}, "for_a_vacancy_and_an_interstitial": {"eV": 41.0, "between_eV": [39.1, 42.8]}, "about": "Each is the middle of the two kicks that it lies between. The second needs an empty site: one that is left over when as many sites as possible are each given an atom of their own, within 0.8 of their shortest bond, or 0.65 for an atom of another element that has a nearer site. The second is usually sought up to three times the first, or 153 eV. The first also counts switched bonds and swapped atoms, if they cost over 0.5 eV. Either counts damage among any of the crystal's elements, and not only the struck one."}, "kicks_tried_in_r²SCAN": [{"kick_eV": 11.9, "outcome": "no damage: the crystal healed", "farthest_move_of_the_struck_atom_Å": 0.67, "most_kinetic_energy_of_another_atom_eV": 6.2, "fs": 45, "steps": 24, "drift_in_energy_as_percent_of_the_kick": 2.2}, {"kick_eV": 20.6, "outcome": "no damage: the crystal healed", "farthest_move_of_the_struck_atom_Å": 0.81, "most_kinetic_energy_of_another_atom_eV": 12.3, "fs": 111, "steps": 50, "drift_in_energy_as_percent_of_the_kick": 1.8}, {"kick_eV": 24.8, "outcome": "no damage: the crystal healed", "farthest_move_of_the_struck_atom_Å": 0.87, "most_kinetic_energy_of_another_atom_eV": 15.4, "fs": 124, "steps": 63, "drift_in_energy_as_percent_of_the_kick": 1.1}, {"kick_eV": 29.7, "outcome": "no damage: the crystal healed", "farthest_move_of_the_struck_atom_Å": 0.95, "most_kinetic_energy_of_another_atom_eV": 19.1, "fs": 122, "steps": 62, "drift_in_energy_as_percent_of_the_kick": 1.4}, {"kick_eV": 35.7, "outcome": "no damage: the crystal healed", "farthest_move_of_the_struck_atom_Å": 1.03, "most_kinetic_energy_of_another_atom_eV": 23.9, "fs": 123, "steps": 68, "drift_in_energy_as_percent_of_the_kick": 1.1}, {"kick_eV": 39.1, "outcome": "no damage: the crystal healed", "farthest_move_of_the_struck_atom_Å": 1.07, "most_kinetic_energy_of_another_atom_eV": 26.3, "fs": 148, "steps": 85, "drift_in_energy_as_percent_of_the_kick": 0.5}, {"kick_eV": 42.8, "outcome": "damage (empty sites: 1 Al; atoms between sites or sharing one: 1 Al)", "farthest_move_of_the_struck_atom_Å": 1.12, "most_kinetic_energy_of_another_atom_eV": 29.4, "stored_energy_eV": 6.0, "fs": 310, "steps": 135, "drift_in_energy_as_percent_of_the_kick": 0.3}], "course_of_the_weakest_damaging_kick_in_r²SCAN": {"kick_eV": 42.8, "columns": ["fs", "the struck atom's distance from its site, Å", "its kinetic energy, eV", "the cell's potential energy, eV"], "rows": [[2.48, 0.55, 35.62, 6.98], [4.0, 0.83, 16.18, 23.95], [5.79, 0.95, 0.23, 23.4], [8.87, 0.81, 4.87, 9.05], [12.83, 0.49, 7.01, 15.12], [18.31, 0.23, 8.19, 13.51], [27.92, 0.89, 2.56, 25.68], [42.41, 1.07, 0.72, 29.62], [63.46, 0.5, 0.94, 30.07], [92.73, 0.16, 0.22, 24.31], [139.77, 0.21, 0.3, 20.09], [209.9, 0.13, 0.17, 16.57]], "highest_potential_energy": {"eV": 31.62, "as_percent_of_the_kick": 74, "fs": 50.7, "the_struck_atom's_distance_from_its_site_Å": 0.88}, "most_kinetic_energy_of_another_atom": {"element": "Al", "eV": 29.39, "fs": 8.1}, "closest_approaches_Å": {"Al–Al": 2.0, "Al–O": 1.03, "O–O": 1.53}, "error_of_the_PAW_files_for_two_free_atoms_that_close_as_percent_of_the_kick": {"Al–O": -1.4, "O–O": 0.1}}, "what_it_leaves_in_r²SCAN": {"kick_eV": 42.8, "the_struck_atom_ends": "on its own site, 0.1 Å from its start", "empty_sites": [{"element": "Al", "from_the_struck_atom's_site_Å": 1.85}], "atoms_out_of_place": 1, "those_atoms": [{"atom": "another Al (number 1)", "moved_Å": 2.64, "nearest_site": "O", "from_that_site_Å": 1.88, "from_the_nearest_empty_site_or_its_periodic_image_Å": 2.64, "neighbours_Å": [["O", 1.79], ["O", 1.81], ["O", 1.85], ["O", 1.86], ["O", 1.95], ["O", 1.96], ["Al", 2.29], ["Al", 2.31]]}], "atoms_that_took_a_like_atom's_site": 0, "stored_energy_eV": 6.0, "stored_as_percent_of_the_kick": 14}, "energies_by_method": {"about": "Single points in VASP, without spin, on the r²SCAN structures from the kick of 42.8 eV, each less the perfect cell's energy in the same method. They show how far the methods agree on the energies behind the threshold, and aren't thresholds themselves.", "potential_energy_of_its_highest_frame": {"r²SCAN": {"eV": 31.62}, "PBEsol": {"eV": 29.66, "percent_over_r²SCAN": -6.2}, "RPBE": {"eV": 30.59, "percent_over_r²SCAN": -3.2}, "HSE06": {"eV": 31.59, "percent_over_r²SCAN": -0.1}, "with_other_settings": {"r²SCAN on four k-points": {"eV": 31.63, "percent_over_r²SCAN": 0.0}}, "the_methods_agree_on_its_sign": true}, "energy_stored_in_the_relaxed_damage": {"r²SCAN": {"eV": 6.0}, "PBEsol": {"eV": 5.91, "percent_over_r²SCAN": -1.4}, "RPBE": {"eV": 6.06, "percent_over_r²SCAN": 1.0}, "HSE06": {"eV": 5.82, "percent_over_r²SCAN": -2.9}, "with_other_settings": {"r²SCAN on four k-points": {"eV": 6.0, "percent_over_r²SCAN": 0.1}}, "the_methods_agree_on_its_sign": true}, "spin": "In r²SCAN, a start from parallel moments on the atoms around the damage finds no lower state with spin."}, "projectiles_from_r²SCAN's_threshold_for_any_damage": {"about": "The least energy with which each could hand a free atom of this element 41.0 eV, in one head-on collision. These aren't a real ion's thresholds: it loses energy on its way in and pushes on several atoms at once, but in a compound can hand on more by way of another element's atom.", "ions_eV": {"H": 184.0, "He": 64.0, "B": 42.6, "F": 41.3, "Ar": 50.2, "As": 70.7, "Xe": 106.0}, "electron_keV": 242.0}, "structures": {"about": "Lengths are in Å, positions are Cartesian, and atoms are counted from 0.", "primitive_cell": {"symbols": ["Al", "Al", "Al", "Al", "O", "O", "O", "O", "O", "O"], "cell": [[2.3763, 1.3719, 4.3244], [-2.3763, 1.3719, 4.3244], [0.0, -2.7439, 4.3244]], "positions": [[0.0, 0.0, 8.4078], [0.0, 0.0, 4.5653], [0.0, 0.0, 11.0518], [0.0, 0.0, 1.9213], [-0.9205, -1.3719, 5.4054], [0.9205, 1.3719, 7.5676], [1.6484, -0.1112, 5.4054], [-1.6484, 0.1112, 7.5676], [-0.7279, 1.4831, 5.4054], [0.7279, -1.4831, 7.5676]]}, "struck_atom_of_the_primitive_cell": 4, "supercell_in_primitive_vectors": [[2, -3, 0], [-3, 0, 2], [0, 2, -3]], "struck_atom_of_the_supercell": {"number": 4, "starts_at": [-5.671, -4.116, -3.243]}, "supercell_after_the_kick_of_42.8_eV": {"symbols": ["Al", "Al", "Al", "Al", "O", "O", "O", "O", "O", "O", "Al", "Al", "Al", "Al", "O", "O", "O", "O", "O", "O", "Al", "Al", "Al", "Al", "O", "O", "O", "O", "O", "O", "Al", "Al", "Al", "Al", "O", "O", "O", "O", "O", "O", "Al", "Al", "Al", "Al", "O", "O", "O", "O", "O", "O", "Al", "Al", "Al", "Al", "O", "O", "O", "O", "O", "O", "Al", "Al", "Al", "Al", "O", "O", "O", "O", "O", "O", "Al", "Al", "Al", "Al", "O", "O", "O", "O", "O", "O", "Al", "Al", "Al", "Al", "O", "O", "O", "O", "O", "O", "Al", "Al", "Al", "Al", "O", "O", "O", "O", "O", "O", "Al", "Al", "Al", "Al", "O", "O", "O", "O", "O", "O", "Al", "Al", "Al", "Al", "O", "O", "O", "O", "O", "O", "Al", "Al", "Al", "Al", "O", "O", "O", "O", "O", "O", "Al", "Al", "Al", "Al", "O", "O", "O", "O", "O", "O", "Al", "Al", "Al", "Al", "O", "O", "O", "O", "O", "O", "Al", "Al", "Al", "Al", "O", "O", "O", "O", "O", "O", "Al", "Al", "Al", "Al", "O", "O", "O", "O", "O", "O", "Al", "Al", "Al", "Al", "O", "O", "O", "O", "O", "O", "Al", "Al", "Al", "Al", "O", "O", "O", "O", "O", "O"], "cell": [[11.8813, -1.3719, -4.3244], [-7.1288, -9.6036, -4.3244], [-4.7525, 10.9755, -4.3244]], "positions": [[-4.78, -2.76, -0.25], [-2.46, -1.45, -4.32], [-4.77, -2.77, 2.39], [-4.78, -2.78, -6.57], [-5.76, -4.21, -3.2], [-3.84, -1.34, -0.99], [-2.94, -2.75, -3.19], [-6.41, -2.63, -1.08], [-5.48, -1.11, -3.19], [-4.01, -4.21, -1.09], [-4.76, -5.49, 4.08], [-4.76, -5.5, 0.22], [-4.75, -5.49, 6.71], [-4.78, -5.44, -2.43], [-5.67, -6.88, 1.09], [-3.83, -4.13, 3.23], [-3.11, -5.6, 1.08], [-6.4, -5.39, 3.23], [-5.48, -4.02, 1.08], [-4.03, -6.98, 3.23], [-7.14, 1.38, -0.22], [-7.11, 1.38, -4.08], [-7.14, 1.37, 2.41], [-7.13, 1.38, -6.73], [-8.04, 0.01, -3.24], [-6.21, 2.75, -1.07], [-5.44, 1.31, -3.25], [-8.79, 1.48, -1.07], [-7.85, 2.85, -3.24], [-6.43, -0.09, -1.04], [2.39, -6.85, -0.23], [2.38, -6.86, -4.09], [2.4, -6.84, 2.43], [2.36, -6.85, -6.73], [1.45, -8.22, -3.24], [3.29, -5.5, -1.09], [4.01, -6.99, -3.23], [0.74, -6.76, -1.08], [1.65, -5.38, -3.25], [3.11, -8.38, -1.08], [0.03, -2.76, -0.21], [0.04, -2.81, -4.07], [0.03, -2.75, 2.41], [0.05, -2.75, -6.76], [-0.9, -4.13, -3.24], [0.89, -1.38, -1.1], [1.65, -2.86, -3.24], [-1.64, -2.66, -0.98], [-0.82, -1.31, -3.28], [0.74, -4.23, -1.08], [0.01, -5.48, 4.09], [0.01, -5.49, 0.24], [-0.02, -5.49, 6.73], [0.01, -5.5, -2.4], [-0.91, -6.85, 1.09], [0.92, -4.12, 3.25], [1.65, -5.6, 1.08], [-1.64, -5.38, 3.24], [-0.71, -4.02, 1.09], [0.74, -6.97, 3.25], [-2.37, 1.39, -0.22], [-2.38, 1.42, -4.08], [-2.39, 1.39, 2.41], [-2.4, 1.41, -6.75], [-3.15, -0.1, -3.27], [-1.46, 2.74, -1.09], [-0.73, 1.24, -3.25], [-4.01, 1.46, -1.1], [-3.1, 2.86, -3.24], [-1.61, -0.11, -1.02], [-2.39, -1.38, 3.9], [-2.38, -1.38, 0.41], [-2.38, -1.36, 6.34], [-2.38, -1.4, -2.04], [-3.3, -2.76, 1.11], [-1.45, 0.0, 3.21], [-0.71, -1.48, 1.12], [-4.04, -1.26, 3.19], [-3.11, 0.13, 1.11], [-1.63, -2.87, 3.21], [-4.76, 2.75, 4.09], [-4.76, 2.75, 0.24], [-4.76, 2.73, 6.74], [-4.74, 2.76, -2.4], [-5.68, 1.38, 1.08], [-3.84, 4.12, 3.24], [-3.12, 2.63, 1.08], [-6.4, 2.85, 3.24], [-5.49, 4.23, 1.08], [-4.04, 1.27, 3.24], [4.76, -2.75, -0.24], [4.74, -2.74, -4.1], [4.75, -2.74, 2.37], [4.81, -2.77, -6.78], [3.83, -4.12, -3.24], [5.66, -1.37, -1.09], [6.38, -2.86, -3.24], [3.1, -2.63, -1.09], [4.01, -1.26, -3.23], [5.48, -4.23, -1.09], [2.37, 1.38, -0.23], [2.38, 1.38, -4.09], [2.38, 1.4, 2.4], [2.38, 1.37, -6.73], [1.44, -0.02, -3.25], [3.3, 2.74, -1.09], [4.02, 1.26, -3.24], [0.73, 1.49, -1.08], [1.64, 2.83, -3.25], [3.09, -0.1, -1.08], [2.4, -1.37, 4.08], [2.39, -1.37, 0.24], [2.41, -1.39, 6.72], [2.38, -1.38, -2.4], [1.47, -2.74, 1.08], [3.29, 0.02, 3.24], [4.03, -1.47, 1.07], [0.75, -1.26, 3.24], [1.65, 0.11, 1.07], [3.1, -2.84, 3.22], [0.18, 5.6, -0.23], [0.02, 5.49, -4.08], [0.02, 5.46, 2.36], [0.0, 5.48, -6.73], [-0.92, 4.11, -3.26], [0.87, 6.91, -1.19], [1.65, 5.36, -3.27], [-1.62, 5.61, -1.08], [-0.75, 6.98, -3.3], [0.73, 4.01, -1.09], [0.0, 2.75, 4.09], [0.0, 2.8, 0.25], [0.01, 2.74, 6.72], [0.01, 2.76, -2.39], [-0.92, 1.39, 1.08], [0.91, 4.1, 3.29], [1.65, 2.62, 1.09], [-1.66, 2.84, 3.27], [-0.79, 4.2, 1.1], [0.73, 1.27, 3.25], [0.06, 0.0, 8.4], [0.03, 0.0, 4.54], [0.02, 0.04, 11.08], [0.02, 0.02, 1.91], [-0.88, -1.4, 5.34], [0.91, 1.36, 7.56], [1.65, -0.11, 5.41], [-1.65, -0.04, 7.59], [-0.74, 1.45, 5.42], [0.72, -1.5, 7.56], [-2.35, 6.85, 4.07], [-2.34, 6.84, 0.22], [-2.37, 6.85, 6.73], [-2.35, 6.85, -2.4], [-3.31, 5.5, 1.09], [-1.47, 8.23, 3.25], [-0.72, 6.76, 1.07], [-4.05, 6.98, 3.24], [-3.08, 8.33, 1.07], [-1.65, 5.37, 3.24], [7.03, -1.47, 4.09], [7.11, -1.37, 0.22], [7.05, -1.37, 6.74], [7.1, -1.37, -2.41], [6.24, -2.73, 1.07], [8.06, -0.04, 3.26], [8.81, -1.43, 0.97], [5.46, -1.25, 3.22], [6.4, 0.11, 1.09], [8.04, -2.75, 3.16], [4.62, 5.44, -0.24], [4.73, 5.47, -4.1], [4.77, 5.49, 2.4], [4.76, 5.46, -6.73], [3.84, 4.07, -3.29], [5.57, 6.93, -1.07], [6.38, 5.4, -3.23], [3.16, 5.54, -1.21], [4.0, 6.98, -3.34], [5.47, 4.01, -1.07], [4.75, 2.75, 4.09], [4.75, 2.74, 0.24], [4.75, 2.74, 6.73], [4.74, 2.74, -2.4], [3.84, 1.38, 1.08], [5.68, 4.11, 3.24], [6.39, 2.63, 1.08], [3.12, 2.86, 3.24], [4.02, 4.25, 1.08], [5.48, 1.27, 3.25]]}}, "run_times": ["r²SCAN relaxation of the crystal's own cell in VASP (10 atoms): 78 s on 16 vCPUs (AMD EPYC).", "r²SCAN relaxation in VASP (190 atoms): 475 s on 32 vCPUs (AMD EPYC).", "a leg of a r²SCAN trajectory in VASP, 13 runs (190 atoms): 437 to 3,926 s each on 32 vCPUs (AMD EPYC, Intel Xeon).", "r²SCAN relaxation after a trajectory, in VASP (190 atoms): 789 s on 32 vCPUs (Intel Xeon).", "single points in VASP (r²SCAN, PBEsol, RPBE), 3 runs (190 atoms): 118 to 365 s each on 32 vCPUs (AMD EPYC, Intel Xeon).", "single point in VASP (r²SCAN), 4 runs (190 atoms): 198 to 545 s each on 32 vCPUs (AMD EPYC, Intel Xeon).", "single points in VASP (r²SCAN, HSE06), 3 runs (190 atoms): 746 to 954 s each on 32 vCPUs (AMD EPYC, Intel Xeon).", "r²SCAN single point in VASP, with Bader's charges by critic2 (190 atoms): 174 s on 32 vCPUs (AMD EPYC)."]}